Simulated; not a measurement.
{"formula": "Sc3Fe4Ge2Si2", "space_group": "Immm", "property": "Bader charges", "method": {"name": "r²SCAN, with Bader's analysis of the density", "program": "our DFT code", "known_error": "In our tests on over 100 crystals, our DFT code's and VASP's mean charges of an element differed by 0.01 e in the median, and by about 0.3 e at most, in perchlorates, where our DFT code's match a calculation with all the electrons."}, "notes": ["Sites are numbered by element in the order of the structure's list, and are given only where an element's atoms differ by 0.05 e or more.", "A Bader charge is not an oxidation state: in a salt it's usually smaller, and in an alloy it also counts how the atoms share the space.", "Our own script averages the atoms' charges, and gives any maximum of the density on a bond between two like atoms of a non-metal or metalloid to those atoms.", "Electrons between the atoms, as in an electride, count as an atom's unless the density has a maximum there.", "The remaining notes are on the crystal's structure and ground state.", "r²SCAN puts the magnetic metals Cr, Fe and Co too low in energy beside many of their compounds, so one that has been made can seem unstable, most of all where that element is among its competing phases.", "r²SCAN can give a metal moments that are too large, or that the real one lacks, and can choose the wrong order."], "caution": "The crystal's structure or ground state is in some doubt; see the notes after the results.", "values": {"mean_charges_e": {"Sc": 1.55, "Fe": -0.12, "Ge": -1.29, "Si": -0.79}, "charges_of_unlike_sites_e": {"Sc1": 1.6, "Sc2": 1.53}, "mean_basin_volumes_Å3": {"Sc": 11.0, "Fe": 13.7, "Ge": 23.1, "Si": 17.2}}, "structure": {"cell": {"a": 3.96, "b": 6.625, "c": 12.831}, "sites": [["Sc", "2a", 0, 0, 0], ["Sc", "4j", 0.5, 0, 0.3749], ["Fe", "8l", 0, 0.3176, 0.3193], ["Ge", "4h", 0, 0.1977, 0.5], ["Si", "4i", 0, 0, 0.2245]], "relaxed_in": "r²SCAN", "starting_structure": "a calculated one from the Open Quantum Materials Database"}, "ground_state": {"method": "r²SCAN", "program": "our DFT code", "energy_above_hull_meV_per_atom": 23, "magnetic_order": "antiferromagnetic"}, "notes_on_the_results": {"notes": ["The remaining notes are on the crystal's structure and ground state.", "In its magnetic order, a distortion shifts atoms by up to 0.02 Å, which is averaged out in the structure that is given."]}, "run_times": {"this_property": ["Our DFT code, r²SCAN single point with Bader charges (22 atoms, 256 k-points, spin-polarised): 79 s on 16 vCPUs (AMD EPYC)."]}}